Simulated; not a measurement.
{"property": "migration barrier, by several methods", "host": "ZnTe", "host_structure": "zinc-blende", "defect": "interstitial N", "charge": 0, "unpaired_electrons": 1, "definition": "The highest point of the lowest path that was found on which the guest can travel without end in at least one direction, counted from the defect's lowest form (a form is a relaxed local minimum), at a fixed charge and spin. As for diffusion in equilibrium, the path needn't pass through that form, though a guest that starts there has to get out of it first. The guest may take a host atom's site while that atom stays beside it (within 3.3 Å for the lowest form, unless the path has a lower one, and about 4.7 Å on the way, or 0.3 Å more in the larger cell). It leaves out the energy to form the defect, and any trapping at others. That path is r²SCAN's, for travel in all three dimensions. A rough first look in r²SCAN tried the charges +3, +1, 0 and −1. This one was taken as the lowest of those over part of the gap. It needn't be the stable one at a given Fermi level.", "in_every_method": "The structures are r²SCAN's, in fixed supercells on the host's r²SCAN lattice, and the other methods' values are at those. A method shares the doubts of those that it builds on. There is no zero-point, thermal or spin–orbit term, and the two functionals have no added dispersion term. The number of unpaired electrons is held.", "check_against_measurements": "Only the two functionals were set against measurements of anything like this defect. The search can miss a lower form or path, which no later method would mend, and a measured barrier can include trapping or be along a harder direction.", "methods": [{"method": "r²SCAN", "program": "dft", "how": "Plane-wave PAW DFT, on the host's r²SCAN lattice, with the supercell fixed and all atoms free. Forms were relaxed from many starts and joined by climbing-image elastic bands, in r²SCAN at 420 eV, in 64 sites with 2×2×2 k-points. The search then went on from its low forms and hops in 128 sites with one mean-value k-point. In all it took 90 relaxations and 64 bands in r²SCAN. r²SCAN's barrier is from single points on the deciding structures, at 520 eV with 2×2×2 k-points. Those runs were made earlier, and aren't among the times below.", "known_error": "It missed 10 loosely measured barriers of interstitials, most in nitrides, by 0.43 eV on average (at worst 1.15 too low).", "doubts": ["Some of these results are doubtful; see the notes after them."], "barrier_eV": 0.8, "notes_on_the_results": {"doubts": ["The search reached its limit of time before it had tried every likely hop, so a lower path is likelier than usual."]}}, {"method": "HSE06", "program": "dft", "how": "r²SCAN's value, plus the change from r²SCAN to HSE06 in self-consistent single points, in 64 sites at 520 eV with 2×2×2 k-points.", "known_error": "With its own structures it did about as well as r²SCAN on those.", "barrier_eV": 0.87}, {"method": "RPA+ on r²SCAN's orbitals", "program": "dft", "how": "r²SCAN's value, plus the change from r²SCAN to exact exchange with random-phase correlation and a local short-range correction, evaluated once on r²SCAN's orbitals. That is for the whole cell of 64 sites at 500 eV, without the cores' correlation, at the one k-point (½, ½, 0).", "known_error": "It wasn't checked on this sort of defect, and was no nearer than r²SCAN to other guests' measured barriers. Another k-point moved its change by up to 0.24 eV in a test with a small gap, and by 0.03 or less in four others.", "barrier_eV": 0.81, "each_run_with_its_scf": ["62.6 minutes on 32 vCPUs, with 39 GiB", "63.3 minutes on 32 vCPUs, with 39 GiB"]}, {"method": "RPA+ on HSE06's orbitals", "program": "dft", "how": "HSE06's value, plus the change from HSE06 to exact exchange with random-phase correlation and a local short-range correction, evaluated once on HSE06's orbitals. That is for the whole cell of 64 sites at 500 eV, without the cores' correlation, at the one k-point (½, ½, 0).", "known_error": "It wasn't checked on this sort of defect, and was no nearer than r²SCAN to other guests' measured barriers. Other k-points moved its change by up to 0.05 eV in five hops in Si and Ge.", "barrier_eV": 0.82, "each_run_with_its_scf": ["43.8 minutes on 60 vCPUs, with 57 GiB", "90.3 minutes on 60 vCPUs, with 57 GiB"]}, {"method": "CCSD(T) embedded in RPA+", "program": "dft", "how": "The value in RPA+ on HSE06's orbitals, plus the change when coupled cluster with singles, doubles and perturbative triples replaces it for 43 electrons on and around 1 N, 1 Te and 2 Zn, in the same cell and at the same k-point. It keeps about 8 to 11 virtual natural orbitals for each occupied one, with an MP2 correction for more. The rest of the crystal stays in RPA+.", "known_error": "It wasn't checked on this sort of defect, and was no nearer than r²SCAN to other guests' measured barriers. A larger region or more virtual orbitals moved it by up to 0.03 eV in five simple closed-shell hops.", "doubts": ["Some of these results are doubtful; see the notes after them."], "barrier_eV": 0.83, "each_run_with_its_scf_and_rpa": ["163.8 minutes on 60 vCPUs, with 70 GiB", "154.1 minutes on 60 vCPUs, with 71 GiB"], "notes_on_the_results": {"doubts": ["The region's orbitals weren't clearly set apart from the rest in both structures, so the two regions may not be alike."]}}], "warnings_in_those_runs": {"correlation_precision": "With these settings, the correlated method runs partly below double precision."}, "structures": {"about": "r²SCAN's places in the smaller cell, in Å, of the atoms near the change, at the minimum and then at the saddle, where like atoms are paired by nearness. The saddle needn't lie beside the minimum, so the arrows needn't show a single hop, and an atom's periodic image may be nearer to the guest than the place that is shown. A star marks CCSD(T)'s region.", "unit_cell_ang": [[6.114, 0.0, 0.0], [0.0, 6.114, 0.0], [0.0, 0.0, 6.114]], "supercell_ang": [[0.0, 0.0, 12.228], [12.228, 0.0, 0.0], [0.0, 12.228, 0.0]], "atoms": ["N* 0.00 0.00 0.00 → 0.17 -1.08 -0.76", "Te* -0.41 0.41 1.93 → -0.22 0.02 1.19", "Zn* 1.32 -1.32 -0.51 → 2.01 -1.39 -0.44", "Zn* -1.28 1.28 -0.77 → -1.63 1.60 -0.34", "Te -0.08 -3.05 -1.93 → -0.22 -3.02 -1.85", "Zn -1.67 -1.68 2.96 → -1.64 -1.53 2.76", "Zn 1.68 1.66 2.96 → 1.47 1.50 2.66", "Zn -1.61 -1.55 -3.48 → -1.63 -1.49 -3.43"]}, "run_times": ["r²SCAN single point, in the DFT code, 2 runs (65 atoms): 80 to 99 s each on 16 vCPUs (AMD EPYC).", "HSE06 single point, in the DFT code, 2 runs (65 atoms): 478 to 684 s each on 16 vCPUs (AMD EPYC).", "RPA+ single point on r²SCAN's orbitals, in the DFT code, 2 runs (65 atoms): 3,760 to 3,801 s each on 32 vCPUs (AMD EPYC).", "RPA+ single point on HSE06's orbitals, in the DFT code, 2 runs (65 atoms): 2,626 to 5,421 s each on 60 vCPUs (AMD EPYC, Intel Xeon).", "CCSD(T) within RPA+ single point on HSE06's orbitals, in the DFT code, 3 runs (65 atoms): 9,247 to 12,224 s each on 60 vCPUs (Intel Xeon)."]}